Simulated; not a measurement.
{"formula": "AgP2", "space_group": "P2_1/c", "property": "Seebeck coefficient against doping and temperature", "of": {"carriers": "electrons"}, "method": {"name": "Boltzmann equation at a constant relaxation time, on r²SCAN's bands with spin–orbit coupling", "program": "The DFT code and BoltzTraP2 26.3.1", "known_error": "In our tests on 18 doped crystals with gaps under 1 eV in r²SCAN, it missed 76 measured coefficients by 24 μV/K in the median, and nine in ten by under 100."}, "notes": ["BoltzTraP2 interpolated the bands from 475 k-points that symmetry leaves distinct, and misses further points near the edges by about 4 meV.", "Each mass is that of one parabolic band with as many electrons and the same conductivity or Seebeck coefficient. Those are of the electrons alone, and count the undoped crystal's own among them.", "The values without an axis are for grains of all orientations side by side. In so low a symmetry the axes are the conductivity's principal ones, which are found anew at each doping and temperature.", "While one sign of carrier conducts, the coefficient depends on how the relaxation time changes with energy, and not on its length. The second set of values has scattering in proportion to the density of states, which in doped crystals missed measurements by more, nearly always falling short, and sometimes had the wrong sign.", "Doping only moves the Fermi level in the static crystal's bands, which is crude at 10²¹ per cm³. Phonon drag and polarons are left out, and whether the crystal can be so doped or so heated isn't calculated."], "caution": "Some of these results are doubtful; see the notes after them.", "structure": {"cell": {"a": 6.212, "b": 5.083, "c": 7.842, "beta": 113.36}, "sites": [["Ag", "4e", 0.142, 0.0494, 0.4016], ["P", "4e", 0.276, 0.7298, 0.6998], ["P", "4e", 0.4114, 0.0942, 0.0843]], "relaxed_in": "r²SCAN", "starting_structure": "a measured one from the Crystallography Open Database"}, "values": {"net_doping_per_cm3": [1e+18, 1e+19, 1e+20, 1e+21], "seebeck_coefficient_microvolt_per_K": {"300 K": [-454, -263, -116, -61], "600 K": [-587, -392, -217, -108], "900 K": [-368, -478, -296, -150]}, "seebeck_coefficient_with_scattering_by_density_of_states_microvolt_per_K": {"300 K": [-381, -191, -49, 10], "600 K": [-484, -289, -112, -6], "900 K": [-101, -350, -174, -37]}, "seebeck_coefficient_by_axis_microvolt_per_K": {"best conducting": {"300 K": [-460, -269, -124, -59], "600 K": [-598, -402, -226, -103], "900 K": [-363, -482, -298, -144]}, "second": {"300 K": [-452, -261, -113, -63], "600 K": [-584, -389, -215, -113], "900 K": [-299, -477, -298, -156]}, "third": {"300 K": [-449, -258, -109, -61], "600 K": [-577, -382, -208, -110], "900 K": [-475, -473, -290, -150]}}, "conductivity_over_relaxation_time_1e18_per_ohm_m_s": {"300 K": [0.062, 0.61, 5.4, 37], "600 K": [0.051, 0.5, 4.7, 34], "900 K": [0.063, 0.4, 3.8, 30]}, "conductivity_over_relaxation_time_by_axis_1e18_per_ohm_m_s": {"best conducting": {"300 K": [0.064, 0.63, 5.9, 48], "600 K": [0.056, 0.56, 5.4, 41], "900 K": [0.074, 0.47, 4.5, 36]}, "second": {"300 K": [0.064, 0.63, 5.5, 36], "600 K": [0.051, 0.51, 4.7, 33], "900 K": [0.068, 0.41, 3.9, 30]}, "third": {"300 K": [0.057, 0.56, 4.8, 28], "600 K": [0.044, 0.44, 3.9, 26], "900 K": [0.048, 0.34, 3.2, 24]}}, "undoped_seebeck_coefficient_microvolt_per_K": {"600 K": 86, "900 K": 73}, "undoped_seebeck_coefficient_with_scattering_by_density_of_states_microvolt_per_K": {"600 K": 360, "900 K": 264}, "undoped_seebeck_coefficient_by_axis_microvolt_per_K": {"best conducting": {"600 K": 225, "900 K": 160}, "second": {"600 K": 134, "900 K": 86}, "third": {"600 K": -322, "900 K": -124}}, "undoped_conductivity_over_relaxation_time_1e18_per_ohm_m_s": {"600 K": 0.0019, "900 K": 0.052}, "undoped_conductivity_over_relaxation_time_by_axis_1e18_per_ohm_m_s": {"best conducting": {"600 K": 0.0023, "900 K": 0.063}, "second": {"600 K": 0.0022, "900 K": 0.062}, "third": {"600 K": 0.0011, "900 K": 0.032}}, "undoped_carriers_of_each_sign_per_cm3": {"600 K": 1.6e+16, "900 K": 5.5e+17}, "fermi_level_above_the_conduction_band_bottom_eV": {"300 K": [-0.07, 0.0, 0.09, 0.27], "600 K": [-0.21, -0.09, 0.05, 0.24], "900 K": [-0.37, -0.21, -0.02, 0.21]}, "conductivity_mass_in_electron_masses": {"300 K": [0.46, 0.47, 0.52, 0.76], "600 K": [0.56, 0.56, 0.6, 0.84], "900 K": [0.7, 0.7, 0.74, 0.94]}, "seebeck_mass_in_electron_masses": {"300 K": [0.74, 0.75, 0.93, 2.1], "600 K": [1.0, 1.1, 1.2, 2.0], "900 K": [1.4, 1.4, 1.5, 2.0]}, "highest_power_factor_over_relaxation_time_1e10_W_per_m_K2_s": {"300 K": 14, "600 K": 39, "900 K": 67}, "doping_at_that_power_factor_per_cm3": {"300 K": 1e+21, "600 K": 1e+21, "900 K": 1e+21}, "seebeck_coefficient_at_that_power_factor_microvolt_per_K": {"300 K": -61, "600 K": -108, "900 K": -150}, "with_a_coefficient_of_at_least_100_microvolt_per_K": {"highest_power_factor_over_relaxation_time_1e10_W_per_m_K2_s": {"300 K": 7.5}, "doping_at_that_power_factor_per_cm3": {"300 K": 1e+20}, "seebeck_coefficient_at_that_power_factor_microvolt_per_K": {"300 K": -101}}, "gap_of_these_bands_eV": 0.81}, "ground_state": {"method": "r²SCAN", "program": "dft", "energy_above_hull_meV_per_atom": 0, "magnetic_order": "none"}, "notes_on_the_results": {"notes": ["The undoped crystal's own electrons and holes change the coefficient by 10 μV/K or more up to 10¹⁸ per cm³ at 900 K, and the second set's often at heavier doping and lower temperature too. Those values hang on the gap, and on giving electrons and holes the same relaxation time. r²SCAN usually makes a gap too narrow. HSE06 gives these bands a gap of 1.23 eV.", "The bands have a gap of 0.81 eV, against a gap of 0.81 eV without spin–orbit coupling.", "Within 0.3 eV of their bottom, the conduction bands have minima at a point near k = (0.08, 0, 0.2) (2 valleys), at the zone-boundary point k = (0.5, 0, 0) (one valley, 0.07 eV higher), at a point near k = (0.11, 0.21, −0.43) (4 valleys, 0.20 eV higher), at a point near k = (0.35, 0.43, 0.27) (4 valleys, 0.24 eV higher) and further off at other points. Here k is in the reciprocal axes of the conventional cell. Valleys with a barrier of under 15 meV between them count as one.", "The undoped values hang on the gap, and the coefficient above all on the assumption that electrons and holes have the same relaxation time. At 600 K they hold only for a perfect crystal, since a real one's defects can outnumber so few carriers. At 300 K the gap is too wide for the sums to give them.", "The highest power factor is sought among the dopings of 10¹⁷ to 10²¹ per cm³ that give the coefficient the carriers' own sign, and leave the Fermi level within 0.5 eV of the gap. At 300, 600 and 900 K it is still rising at one of those limits. At 300 K its coefficient is under 100 μV/K in size, so the carriers' own conduction of heat would leave a poor thermoelectric.", "The remaining notes are on the crystal's structure and ground state.", "At its size, the gap in r²SCAN is typically 20 to 40% too narrow, by our tests, and can be under half the real one."]}, "run_times": {"this_property": ["r²SCAN+SOC single point with band energies, 3 runs (12 atoms, 72 k-points): from 18 s (bands at 63 k-points) to 54 s (bands at 285 k-points) on 16 vCPUs (AMD EPYC), summing to 1.8 min.", "BoltzTraP2, band interpolation and Boltzmann transport (12 atoms, 8 bands, 475 irreducible k-points): 5 s on 4 vCPUs (Intel Xeon).", "BoltzTraP2, band interpolation and search for valleys (12 atoms, 8 bands, 475 irreducible k-points): 3 s on 4 vCPUs (Intel Xeon).", "Together these used 29 vCPU-minutes."]}}